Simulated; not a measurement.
{"formula": "Ba11Cd6Sb12", "space_group": "C2/m", "property": "band gap", "method": {"name": "HSE06, without phonons or spin–orbit coupling, but for the values that name the coupling", "program": "dft", "known_error": "In our tests on 27 semiconductors to which it gave under 1 eV, HSE06 missed the measured gap by 0.2 eV on average."}, "notes": ["The change that spin–orbit coupling makes to the gap is from HSE06 made self-consistent with it.", "In our tests on 16 gaps under 4 eV, HSE06 with the coupling was 0.2 eV narrower than measured on average, and it can be 1 eV narrower in an ionic crystal."], "caution": "The crystal's structure or ground state is in some doubt; see the notes after the results.", "values": {"band_gap_eV": 0.68, "gap_type": "direct", "valence_top_at": "Γ", "conduction_bottom_at": "Γ", "least_direct_gap_eV": 0.68, "band_gap_with_spin_orbit_eV": 0.52, "least_direct_gap_with_spin_orbit_eV": 0.52}, "structure": {"cell": {"a": 34.201, "b": 4.913, "c": 13.239, "beta": 109.7}, "sites": [["Ba", "2a", 0, 0, 0], ["Ba", "4i", 0.0177, 0, 0.6792], ["Ba", "4i", 0.1134, 0, 0.5095], ["Ba", "4i", 0.126, 0, 0.0204], ["Ba", "4i", 0.1989, 0, 0.3466], ["Ba", "4i", 0.2806, 0, 0.134], ["Cd", "4i", 0.2182, 0, 0.6717], ["Cd", "4i", 0.4007, 0, 0.2541], ["Cd", "4i", 0.4542, 0, 0.7612], ["Sb", "4i", 0.0862, 0, 0.2361], ["Sb", "4i", 0.1468, 0, 0.7829], ["Sb", "4i", 0.2934, 0, 0.8562], ["Sb", "4i", 0.3072, 0, 0.455], ["Sb", "4i", 0.4535, 0, 0.1201], ["Sb", "4i", 0.4579, 0, 0.493]], "relaxed_in": "r²SCAN+rVV10", "starting_structure": "a calculated one from the Materials Project"}, "ground_state": {"method": "r²SCAN+rVV10", "program": "dft", "energy_above_hull_meV_per_atom": 0, "band_gap_eV": 0.45, "band_gap_with_spin_orbit_eV": 0.32, "magnetic_order": "none"}, "notes_on_the_results": {"notes": ["The coupling changes the ground state's gap by at most a third, and on average narrows its direct gaps by under a third of the least one, so the bands are taken not to be inverted by it.", "The remaining notes are on the crystal's structure and ground state.", "The ground state's band edges weren't searched for again with spin–orbit coupling, so its gap with that may be too wide."]}, "run_times": {"this_property": ["HSE06 single point with band energies (29 atoms, 10 k-points, bands at 6 k-points): 60 s on 32 vCPUs (AMD EPYC).", "HSE06+SOC single point (29 atoms, 10 k-points): 3.8 min on 32 vCPUs (AMD EPYC).", "Together these used 2.5 vCPU-hours."]}}